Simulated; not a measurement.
{"formula": "GdNi5", "space_group": "P6/mmm", "property": "magnetic moments under pressure", "method": {"name": "r²SCAN, from cells of slightly less and more volume with the shape and atoms relaxed, at 0 K", "program": "dft", "known_error": "In our tests of r²SCAN on three strongly magnetic metals, the net moment's fall with pressure was within 12% of the measured one in two of them, but three times too small in YFe₂, and in 29 crystals whose d ln m/d ln V was 1 or more, another meta-GGA found no magnetic order in half, and typically differed by a factor of two in the rest."}, "notes": ["The remaining notes are on the crystal's structure and ground state.", "r²SCAN can give a metal moments that are too large, or that the real one lacks, and can choose the wrong order."], "values": {"log_moment_slope_with_log_volume": 0.41, "hydrostatic_bulk_modulus_GPa": 162}, "structure": {"cell": {"a": 4.859, "c": 3.917}, "sites": [["Gd", "1a", 0, 0, 0], ["Ni", "2c", "1/3", "2/3", 0], ["Ni", "3g", 0.5, 0, 0.5]], "relaxed_in": "r²SCAN", "starting_structure": "a measured one from the Crystallography Open Database"}, "ground_state": {"method": "r²SCAN", "program": "dft", "energy_above_hull_meV_per_atom": 0, "magnetic_order": "ferrimagnetic"}, "notes_on_the_results": {"notes": ["With 2% less and more volume (steps of 0.02 in ln V), and the shape and atoms relaxed, in the same magnetic order, the pressure changes by +3.38 and −3.08 GPa, which is a bulk modulus of 162 GPa. Each 1% of volume changes a by 0.36% and c by 0.28%.", "The integral of the spin density's size, which is 1.70 μB per atom, changes by −0.80% when squeezed and by +0.84% when stretched, so d ln m/d ln V is 0.41. The net moment changes by +0.037 and −0.041 μB per formula unit."]}, "run_times": {"this_property": ["r²SCAN relaxation in a fixed cell, 5 runs (6 atoms, 1,300 k-points, spin-polarised, 1 step): 9 to 12 s each on 16 vCPUs (AMD EPYC), summing to 55 s."]}}